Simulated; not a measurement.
{"formula": "BaCrF6", "space_group": "C2/m", "property": "shifts of the vibrations at Γ with pressure", "method": {"name": "harmonic modes at Γ, from force constants by displacements in r²SCAN+U, in cells with 2% less and more volume, with the shape and atoms relaxed, in the same magnetic order", "program": "The DFT code, with our own scripts for the modes and their slopes", "known_error": "We haven't tested a magnet's slopes against measurement, but in 14 insulators without moments, half of 62 measured slopes, all under 10 cm⁻¹ per GPa, were met within 0.4."}, "notes": ["A Grüneisen parameter is −d ln ν/d ln V, and a slope is that times the frequency over the bulk modulus, both at zero pressure and 0 K.", "A line whose frequency is imaginary or zero is given no shift.", "In our tests, two codes' Grüneisen parameters differed by up to 0.15 for lines above 170 cm⁻¹, and mostly by up to 0.4 for those from 90 to 150, and none under 90 was compared. For a line near 90 cm⁻¹ that pressure softens fast, they were −5.9 and −4.4.", "Polar modes are taken at their transverse frequencies.", "The cell's angles change too, so the axes' changes needn't add up to the volume's.", "A negative frequency is an imaginary one.", "The remaining notes are on the crystal's structure and ground state.", "In our tests on five chlorides and bromides, the gap in r²SCAN with a U was up to 1.5 eV too narrow. We have tested no fluoride, whose gap may be several eV too narrow.", "r²SCAN+U can choose the wrong magnetic order, or give one to a crystal that really has none.", "With a U, an order of the d orbitals can distort a crystal far more than it really does."], "caution": "Some of these results are doubtful; see the notes after them.", "values": {"highest_mode_slope_cm-1_per_GPa": null, "highest_mode_gruneisen_parameter": null, "least_gruneisen_parameter_of_modes_from_50_cm-1": null, "modes": [{"frequency_cm-1": -33, "symmetry": "Bg", "allowed_in": "Raman", "gruneisen_parameter": null, "slope_cm-1_per_GPa": null, "kinetic_energy_and_motion": "F 100%; turns CrF₆ groups"}, {"frequency_cm-1": 101, "symmetry": "Au", "allowed_in": "infrared", "gruneisen_parameter": null, "slope_cm-1_per_GPa": null, "kinetic_energy_and_motion": "Ba 54%, F 34%"}, {"frequency_cm-1": 105, "symmetry": "Bu", "allowed_in": "infrared", "gruneisen_parameter": null, "slope_cm-1_per_GPa": null, "kinetic_energy_and_motion": "Ba 53%, F 36%"}, {"frequency_cm-1": 123, "symmetry": "Bu", "allowed_in": "infrared", "gruneisen_parameter": null, "slope_cm-1_per_GPa": null, "kinetic_energy_and_motion": "Ba 54%, F 37%"}, {"frequency_cm-1": 126, "symmetry": "Bg", "allowed_in": "Raman", "gruneisen_parameter": null, "slope_cm-1_per_GPa": null, "kinetic_energy_and_motion": "F 100%; turns CrF₆ groups"}, {"frequency_cm-1": 138, "symmetry": "Ag", "allowed_in": "Raman", "gruneisen_parameter": null, "slope_cm-1_per_GPa": null, "kinetic_energy_and_motion": "F 100%; turns CrF₆ groups"}, {"frequency_cm-1": 214, "symmetry": "Bu", "allowed_in": "infrared", "gruneisen_parameter": null, "slope_cm-1_per_GPa": null, "kinetic_energy_and_motion": "F 96%; bends CrF₆ groups"}, {"frequency_cm-1": 221, "symmetry": "Au", "allowed_in": "infrared", "gruneisen_parameter": null, "slope_cm-1_per_GPa": null, "kinetic_energy_and_motion": "F 99%; bends CrF₆ groups"}, {"frequency_cm-1": 242, "symmetry": "Au", "allowed_in": "infrared", "gruneisen_parameter": null, "slope_cm-1_per_GPa": null, "kinetic_energy_and_motion": "F 100%; bends CrF₆ groups"}, {"frequency_cm-1": 289, "symmetry": "Bg", "allowed_in": "Raman", "gruneisen_parameter": null, "slope_cm-1_per_GPa": null, "kinetic_energy_and_motion": "F 100%; bends CrF₆ groups"}, {"frequency_cm-1": 290, "symmetry": "Bu", "allowed_in": "infrared", "gruneisen_parameter": null, "slope_cm-1_per_GPa": null, "kinetic_energy_and_motion": "F 73%, Cr 27%; bends CrF₆ groups"}, {"frequency_cm-1": 290, "symmetry": "Ag", "allowed_in": "Raman", "gruneisen_parameter": null, "slope_cm-1_per_GPa": null, "kinetic_energy_and_motion": "F 100%; bends CrF₆ groups"}, {"frequency_cm-1": 290, "symmetry": "Au", "allowed_in": "infrared", "gruneisen_parameter": null, "slope_cm-1_per_GPa": null, "kinetic_energy_and_motion": "F 73%, Cr 27%; bends CrF₆ groups"}, {"frequency_cm-1": 320, "symmetry": "Ag", "allowed_in": "Raman", "gruneisen_parameter": null, "slope_cm-1_per_GPa": null, "kinetic_energy_and_motion": "F 100%; bends CrF₆ groups"}, {"frequency_cm-1": 347, "symmetry": "Bu", "allowed_in": "infrared", "gruneisen_parameter": null, "slope_cm-1_per_GPa": null, "kinetic_energy_and_motion": "F 78%, Cr 22%; bends CrF₆ groups"}, {"frequency_cm-1": 448, "symmetry": "Ag", "allowed_in": "Raman", "gruneisen_parameter": null, "slope_cm-1_per_GPa": null, "kinetic_energy_and_motion": "F 100%; stretches Cr–F antisymmetrically"}, {"frequency_cm-1": 482, "symmetry": "Bg", "allowed_in": "Raman", "gruneisen_parameter": null, "slope_cm-1_per_GPa": null, "kinetic_energy_and_motion": "F 100%; stretches Cr–F antisymmetrically"}, {"frequency_cm-1": 558, "symmetry": "Bu", "allowed_in": "infrared", "gruneisen_parameter": null, "slope_cm-1_per_GPa": null, "kinetic_energy_and_motion": "F 50%, Cr 50%; stretches Cr–F antisymmetrically"}, {"frequency_cm-1": 593, "symmetry": "Bu", "allowed_in": "infrared", "gruneisen_parameter": null, "slope_cm-1_per_GPa": null, "kinetic_energy_and_motion": "F 54%, Cr 46%; stretches Cr–F antisymmetrically"}, {"frequency_cm-1": 598, "symmetry": "Au", "allowed_in": "infrared", "gruneisen_parameter": null, "slope_cm-1_per_GPa": null, "kinetic_energy_and_motion": "F 57%, Cr 43%; stretches Cr–F antisymmetrically"}, {"frequency_cm-1": 617, "symmetry": "Ag", "allowed_in": "Raman", "gruneisen_parameter": null, "slope_cm-1_per_GPa": null, "kinetic_energy_and_motion": "F 100%; stretches Cr–F symmetrically"}], "bulk_modulus_GPa": 59, "percent_change_of_axes_for_1_percent_of_volume": {"a": 0.28, "b": 0.39, "c": 0.32}}, "structure": {"cell": {"a": 6.433, "b": 7.43, "c": 4.774, "beta": 102.79}, "sites": [["Ba", "2a", 0, 0, 0], ["Cr", "2d", 0, 0.5, 0.5], ["F", "4i", 0.2289, 0, 0.577], ["F", "8j", 0.0949, 0.3299, 0.7697]], "relaxed_in": "r²SCAN+U (U = 1 eV on Cr)", "starting_structure": "a measured one from the Crystallography Open Database"}, "ground_state": {"method": "r²SCAN+U", "program": "dft", "energy_above_hull_meV_per_atom": 0, "magnetic_order": "ferromagnetic", "kind_of_order_is_decided_in_this_method": false}, "notes_on_the_results": {"notes": ["An imaginary frequency means that in r²SCAN+U the crystal would distort along that vibration. Moving the atoms along the vibration at 33i cm⁻¹ would lower the space group to P-1.", "No shift counts as a value, since the structure is unstable as calculated.", "Its harmonic spectrum, by frozen waves, has a mode of 33i cm⁻¹ at Γ, so the crystal may distort at 0 K, and all of this is for the undistorted structure.", "The remaining notes are on the crystal's structure and ground state.", "The crystal's relaxation began in space group R-3m with 8 atoms in the primitive cell, and didn't keep that symmetry.", "Learned potentials relaxed some other structures of this formula and put them higher, and DFT didn't calculate them, so one may still be lower.", "The magnetic order is undecided, since the lowest states are too close to rank with confidence.", "The gap depends on the order: in r²SCAN+U and on the same k-points, another state, with opposed spins and no net moment, has a gap that is 0.10 eV wider."]}, "run_times": {"this_property": ["r²SCAN+U relaxation in a fixed cell, 9 runs (8 atoms, 360 k-points, spin-polarised): from 10 s (1 step) to 28 s (4 steps) on 16 vCPUs (AMD EPYC), summing to 2.7 min.", "r²SCAN+U finite-difference Γ-point phonons with their ground state, 4 runs (8 atoms, spin-polarised): from 1.9 min (240 k-points) to 5.7 min (864 k-points) on 16 vCPUs (AMD EPYC), summing to 18 min.", "Together these used 5.6 vCPU-hours."]}}